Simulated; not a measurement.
{"formula": "C20H20Br2CuN4O4", "space_group": "P-1", "property": "band gap", "method": {"name": "HSE06, without phonons or spin–orbit coupling", "program": "dft", "known_error": "In our tests on nine magnetic oxides of copper, HSE06's gap was always wider than the measured one, by 1.4 eV on average."}, "notes": ["Whether the gap is direct is judged in the zone of the magnetic cell, which is twice as large as the crystal's primitive cell and folds its bands.", "Excitations within a partly filled d shell can absorb light far below this gap.", "The remaining notes are on the crystal's structure and ground state.", "r²SCAN binds monovalent Cu in oxides too weakly against divalent Cu and the metal, by about 0.1 eV for each Cu atom in our test against measurement. So it makes Cu₂O unstable against CuO and Cu, though the real one is stable. r²SCAN binds monovalent Cu in halides too weakly against divalent Cu and the metal, by 0.3 to 0.5 eV for each Cu atom in our tests against measurement. So it makes the real CuCl, CuBr and CuI unstable, and halides with less Cu too stable.", "r²SCAN+rVV10 can choose the wrong magnetic order, or give one to a crystal that really has none."], "structure": {"cell": {"a": 7.719, "b": 8.276, "c": 9.03, "alpha": 68.16, "beta": 85.8, "gamma": 72.21}, "sites": [["N", "2i", 0.1141, 0.6644, 0.5339], ["N", "2i", 0.2338, 0.4771, 0.7705], ["H", "2i", 0.025, 0.7291, 0.7409], ["H", "2i", 0.07, 0.2162, 0.6629], ["H", "2i", 0.0972, 0.0925, 0.5349], ["H", "2i", 0.087, 0.9043, 0.333], ["H", "2i", 0.1971, 0.4987, 0.9927], ["H", "2i", 0.2288, 0.5679, 0.2587], ["H", "2i", 0.4012, 0.338, 0.9774], ["H", "2i", 0.4019, 0.9411, 0.4354], ["H", "2i", 0.4602, 0.2668, 0.2975], ["H", "2i", 0.4904, 0.8645, 0.1965], ["Cu", "1a", 0, 0, 0], ["C", "2i", 0.0019, 0.8252, 0.4092], ["C", "2i", 0.1136, 0.6367, 0.6888], ["C", "2i", 0.1708, 0.2378, 0.0137], ["C", "2i", 0.2393, 0.5149, 0.5122], ["C", "2i", 0.256, 0.393, 0.9429], ["C", "2i", 0.288, 0.4739, 0.376], ["C", "2i", 0.3166, 0.3949, 0.664], ["C", "2i", 0.418, 0.307, 0.3992], ["C", "2i", 0.4482, 0.229, 0.687], ["C", "2i", 0.503, 0.8119, 0.4488], ["O", "2i", 0.077, 0.2166, 0.9156], ["O", "2i", 0.198, 0.147, 0.1584], ["Br", "2i", 0.2776, 0.833, 0.916]], "relaxed_in": "r²SCAN+rVV10", "starting_structure": "a measured one from the Crystallography Open Database"}, "values": {"band_gap_eV": 3.16, "gap_type": "indirect, but nearly direct", "least_direct_gap_eV": 3.17, "sizes_of_the_largest_moments_within_atomic_spheres_μB": {"Cu": 0.66}}, "ground_state": {"method": "r²SCAN+rVV10", "program": "dft", "energy_above_hull_meV_per_atom": 206, "band_gap_eV": 1.44, "magnetic_order": "antiferromagnetic"}, "notes_on_the_results": {"notes": ["The remaining notes are on the crystal's structure and ground state.", "Its volume ends 5% smaller than in the measured structure from which it began. The calculation leaves out thermal and zero-point expansion.", "The spins lie 7.7 Å or more apart and hardly couple, so they would be paramagnetic at all but the lowest temperatures."]}, "run_times": {"this_property": ["HSE06 single point with band energies (102 atoms, 4 k-points, bands at 6 k-points, spin-polarised): 70 s on 32 vCPUs (AMD EPYC)."]}}